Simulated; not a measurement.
{"formula": "CsPbBr3", "space_group": "Pm-3m", "property": "spin–orbit splittings at the band edges", "method": {"name": "r²SCAN with spin–orbit coupling", "program": "dft", "known_error": "In our tests on 11 semiconductors with no atom heavier than tellurium, r²SCAN's split-off energies were typically 5% under the measured ones (in Carrier and Wei, arXiv:cond-mat/0403409), while its gaps are usually too narrow, and its spin splittings have had only one test against measurement (Sakano et al., arXiv:1205.3005)."}, "notes": ["The bands, and so the gap, were made self-consistent with spin–orbit coupling, with no atom moved.", "The crystal has an inversion, which with time reversal keeps every level twofold, so no band's spins are split.", "The remaining notes are on the crystal's structure and ground state.", "A real form can lie above another if it is made at high pressure or temperature. DFT can also misrank two forms, as r²SCAN puts rutile above anatase, and hcp Co above bcc.", "Without spin–orbit coupling, the gap in r²SCAN+rVV10 of a compound of Pb, Bi or Po can be far wider than the real one, as it is in PbTe and Bi₂Te₃.", "With spin–orbit coupling a gap in r²SCAN+rVV10 is usually too narrow, so it needn't be nearer the real one than the gap without."], "caution": "The crystal's structure or ground state is in some doubt; see the notes after the results.", "structure": {"cell": {"a": 5.882}, "sites": [["Cs", "1a", 0, 0, 0], ["Pb", "1b", 0.5, 0.5, 0.5], ["Br", "3c", 0, 0.5, 0.5]], "relaxed_in": "r²SCAN+rVV10", "starting_structure": "a calculated one from the Materials Project"}, "values": {"r²SCAN_gap_without_the_coupling_eV": 1.92, "r²SCAN_gap_with_the_coupling_eV": 0.64, "valence_top_at": "R", "conduction_bottom_at": "R", "valence_spin_splitting_meV": 0, "valence_spin_splitting_coefficient_α_eV_Å": 0, "conduction_split_off_energy_eV": 1.68, "conduction_spin_splitting_meV": 0, "conduction_spin_splitting_coefficient_α_eV_Å": 0}, "ground_state": {"method": "r²SCAN+rVV10", "program": "dft", "energy_above_hull_meV_per_atom": 36, "magnetic_order": "none"}, "notes_on_the_results": {"notes": ["Without the coupling, the conduction edge at R is a threefold level. With it, the edge there is twofold, counting spins, and a fourfold level lies 1.68 eV higher, which is the split-off energy.", "Without the coupling, the valence edge isn't a threefold level that lies clear of the other bands, so it gets no split-off energy.", "The remaining notes are on the crystal's structure and ground state.", "The crystal lies 36 meV per atom above another structure of this formula, one from the Materials Project in space group Pnma."]}, "run_times": {"this_property": ["r²SCAN single point, 2 runs (5 atoms): 5 s (54 k-points) and 7 s (256 k-points) on 4 vCPUs (AMD EPYC).", "r²SCAN single point with band energies, 2 runs (5 atoms, 54 k-points): 5 s (bands at 2 k-points) and 6 s (bands at 19 k-points) on 4 vCPUs (AMD EPYC).", "r²SCAN+SOC single point with band energies (5 atoms, 54 k-points, with a search for the band edges over many further k-points): 5 s on 16 vCPUs (AMD EPYC).", "Together these used 2.9 vCPU-minutes."]}}